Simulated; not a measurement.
{"formula": "Ag5Cr2F12", "space_group": "C2/m", "property": "effective masses", "method": {"name": "r²SCAN+U without spin–orbit coupling or phonons, as the bare bands' conductivity masses, averaged over each edge's carriers at 300 K", "program": "The DFT code and BoltzTraP2 26.3.1"}, "notes": ["A carrier's mass is the harmonic mean over directions.", "The distance to the next band is the least at one k-point, among the states within 0.1 eV of the edge.", "The masses are averaged over magnetic domains.", "The moments are held in their order, which a real crystal may have lost at 300 K. Another order, even of nearly the same energy, can halve or double a heavy mass.", "Values are capped at 50 mₑ. A heavier mass is only rough, and the interpolation's noise can make it far too light.", "These masses can depend strongly on the U, and with the same U two codes differed by a quarter in one of our tests. Real carriers in such a crystal may hop as small polarons, which are left out.", "The remaining notes are on the crystal's structure and ground state.", "r²SCAN+U can choose the wrong magnetic order, or give one to a crystal that really has none."], "caution": "Some of these results are doubtful; see the notes after them.", "values": {"electron_mass_mₑ": 7.0, "electron_masses_by_direction_mₑ": {"along a": 3.7, "along b": 7.0, "normal to the ab plane": "over 50"}, "electron_density_of_states_mass_mₑ": 6.4, "effective_density_of_conduction_states_at_300_K_per_cm3": 4.1e+20, "distance_to_the_next_conduction_band_of_its_spin_eV": 1.5, "hole_mass_mₑ": 9.1, "hole_masses_by_direction_mₑ": {"along b": 6.1, "along a": 6.2, "normal to the ab plane": "over 50"}, "hole_density_of_states_mass_mₑ": 7.8, "effective_density_of_valence_states_at_300_K_per_cm3": 5.5e+20, "distance_to_the_next_valence_band_of_its_spin_eV": 0.11}, "structure": {"cell": {"a": 12.905, "b": 6.003, "c": 7.413, "beta": 108.7}, "sites": [["Ag", "2a", 0, 0, 0], ["Ag", "4i", 0.3014, 0, 0.6885], ["Ag", "4i", 0.2879, 0, 0.1035], ["Cr", "4h", 0, 0.2507, 0.5], ["F", "4i", -0.005, 0, 0.3326], ["F", "4i", 0.5047, 0, 0.6722], ["F", "8j", 0.131, 0.2361, 0.0569], ["F", "8j", 0.153, 0.2606, 0.5739]], "relaxed_in": "r²SCAN+U (U = 1 eV on Cr)", "starting_structure": "a calculated one from the Alexandria database"}, "ground_state": {"method": "r²SCAN+U", "program": "dft", "energy_above_hull_meV_per_atom": 51, "magnetic_order": "antiferromagnetic"}, "notes_on_the_results": {"notes": ["Electrons: 3.66 mₑ along a, 7.03 along b and 61 normal to the ab plane, with a harmonic mean of 6.95. Their density-of-states mass, with all bands and valleys, is 6.39 mₑ. At the edge's own wavevector, the next band of its spin lies 1.63 eV higher. Among the states within 0.1 eV of the edge, that vertical distance falls to about 1.50 eV.", "Holes: 6.07 mₑ along b, 6.16 along a and 370 normal to the ab plane, with a harmonic mean of 9.10. Their density-of-states mass, with all bands and valleys, is 7.83 mₑ. At the edge's own wavevector, the next band of its spin lies 0.21 eV lower. Among the states within 0.1 eV of the edge, that vertical distance falls to about 0.11 eV.", "The gap of these bands, 0.61 eV, is well under HSE06's, 1.93, but HSE06 can overstate the gaps of such compounds, so either may be the nearer.", "The magnetic cell is twice as large as the crystal's primitive cell. That folds the bands, so the next band can be the same one, brought from another wavevector.", "The remaining notes are on the crystal's structure and ground state.", "The crystal has moments on Ag, which has no U, and in our tests on such compounds the gap in r²SCAN+U was typically a third of HSE06's."], "on_the_method": {"known_error": "We have no test on magnets or on bands as narrow as its electrons' and holes', whose masses depend strongly on the functional and the U, and whose real carriers often hop as small polarons."}}, "run_times": {"this_property": ["r²SCAN+U single point with band energies, 7 runs (38 atoms, 90 k-points, spin-polarised): from 1.7 min (bands at 56 k-points) to 4.5 min (bands at 160 k-points) on 16 vCPUs (AMD EPYC), summing to 19 min.", "BoltzTraP2, band interpolation and Boltzmann transport (38 atoms, 18 bands, 311 irreducible k-points): 5 s on 4 vCPUs (AMD EPYC).", "Together these used 5.1 vCPU-hours."]}}